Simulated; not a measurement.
{"formula": "RbUCl6", "space_group": "R-3m", "property": "refractive index and optical absorption", "method": {"name": "r²SCAN+U by independent particles, moved to HSE06's gap, without excitons, local fields, phonons or spin–orbit coupling", "program": "dft", "known_error": "We have no test on magnets, and in our tests on 54 other crystals with direct gaps over 1.2 eV, it missed the refractive index measured below the gap by 3% on average."}, "notes": ["In a magnet one shift for all transitions is crude, and those within an ion's own shell, which colour many such crystals, are missing. With uranium, spin–orbit coupling could lower the edge by anything from almost nothing to about 1.2 eV, and no value from this spectrum is corrected for that. If p, d or f levels of uranium form a band edge, spin–orbit coupling mixes them, which can brighten a weak or forbidden transition, though not one that parity forbids, and can shrink the spread between polarisations. r²SCAN+U misplaces the f levels of uranium, so the transitions from or to them are unreliable.", "Spin–orbit coupling, which is left out, splits a partly filled f shell, and may change the gap and this spectrum markedly.", "The onsets share the error of HSE06's gap. We have no test on such magnets, and in our tests on four magnetic dioxides of actinides HSE06 missed the measured gap by 0.3 eV on average.", "The remaining notes are on the crystal's structure and ground state.", "The ground state's moments on uranium are the spins alone, without the orbital moments that spin–orbit coupling brings. The real moments on uranium, and their order, may be quite different, or they may vanish.", "In our tests on UO₂, CeO₂ and CeF₃, the gap in r²SCAN+U was about 1 to 3 eV too narrow (against the measured gaps in Chen and Kaltsoyannis, J. Phys. Chem. C 126, 11426, 2022; Lukens et al., Chemical Science, 2023; and Itoh et al., Journal of Luminescence, 2009).", "With spin–orbit coupling a gap in r²SCAN+U is usually too narrow, so it needn't be nearer the real one than the gap without.", "r²SCAN+U can choose the wrong magnetic order, or give one to a crystal that really has none."], "caution": "Some of these results are doubtful; see the notes after them.", "values": {"refractive_index_at_long_wavelengths": 1.78, "electronic_permittivity": 3.16, "refractive_index_at_589_nm": 1.83, "refractive_index_at_589_nm_by_polarisation": {"across c": 1.82, "along c": 1.85}, "birefringence_at_long_wavelengths": 0.023, "birefringence_at_589_nm": 0.026, "abbe_number": 19, "onset_of_direct_absorption_at_1_per_μm_eV": 3.76, "onset_above_band_gap_eV": 0.28, "onset_of_direct_absorption_at_10_per_μm_eV": 4.02, "direct_absorption_at_589_nm_per_μm": 0, "efficiency_of_an_ideal_solar_cell_0.5_μm_thick_by_direct_absorption_percent": 0.4}, "structure": {"cell": {"a": 9.908, "c": 9.108}, "sites": [["Rb", "3a", 0, 0, 0], ["U", "3b", 0, 0, 0.5], ["Cl", "18h", 0.1192, 0.8808, 0.6639]], "relaxed_in": "r²SCAN+U (U = 1 eV on uranium)", "starting_structure": "a calculated one from the Alexandria database"}, "ground_state": {"method": "r²SCAN+U", "program": "dft", "energy_above_hull_meV_per_atom": 6, "magnetic_order": "antiferromagnetic"}, "notes_on_the_results": {"notes": ["Every transition is moved up by 1.15 eV, which makes the least direct gap 3.58 eV, as in HSE06. The band gap in HSE06 is 3.49 eV, and without phonons nothing is absorbed between the two.", "The transition across r²SCAN+U's least direct gap is forbidden or nearly so: its Kane energy 2|p|²/m is under 0.01 eV. No transition at that point up to 3.0 eV higher has a mean Kane energy of 1 eV.", "Some polarisation reaches 1 per μm at 3.70 eV, and at 3.93 eV all of them do, a spread of 0.23 eV. By axis, it is first reached at 3.74 eV across c and 3.93 eV along c.", "Up to 11 eV, the mean ε₂, smoothed by 0.1 eV, has peaks of 2.8 at 4.5 eV, 2.7 at 6.2 eV and 3.4 at 8.2 eV.", "The order of its spins splits polarisations that the given structure makes alike, so the spread of the onsets is unsure, and the birefringence may owe something to that order.", "The remaining notes are on the crystal's structure and ground state.", "The crystal's relaxation began in space group C2/m with 8 atoms in the primitive cell, and ended within 0.03 Å of the higher symmetry of space group R-3m.", "The crystal lies 6 meV per atom above another structure of this formula, one from our own calculations in space group R-3."]}, "run_times": {"this_property": ["HSE06 single point with band energies (16 atoms, 20 k-points, bands at 6 k-points, spin-polarised): 9.1 min on 16 vCPUs (AMD EPYC).", "HSE06 single point with band energies (16 atoms, 20 k-points, bands at 6 k-points, spin-polarised): 4.1 min on 32 vCPUs (Intel Xeon).", "PBEsol+U single point, 2 runs (16 atoms, 6 k-points, spin-polarised): 20 to 21 s each on 4 vCPUs (Intel Xeon).", "PBEsol+U search for the lowest filling of the orbitals (16 atoms, 6 k-points, spin-polarised, light settings): 72 s on 4 vCPUs (Intel Xeon).", "r²SCAN+U single point with independent-particle optics, 2 runs (16 atoms, 80 k-points, spin-polarised): 41 s (1 k-point for the optics, 56 empty bands) and 11 min (114 empty bands, k·p interpolation between the k-points) on 16 vCPUs (AMD EPYC).", "Together these used 7.9 vCPU-hours."]}}